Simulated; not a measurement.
{"material": "amorphous SiO₂/largely crystalline HfO₂ with an oxide layer of Tc", "family": "dipole layers between amorphous silica and largely crystalline hafnia", "design": {"dopant": "Tc", "codopant": null, "share": 50}, "added_cations_1e14_per_cm2": {"Tc": 7.26}, "method": "Learned potentials made this structure. NEP89 quenched the two films, and PET-MAD relaxed them, and then, with every mass set to 25 u, melted the middle of the stack at 5000 K, held it at 3200 K for 4.5 ps, cooled it to 1400 K in 9 ps and then to 100 K, and relaxed it. r²SCAN at 500 eV (PAW, Γ point, dipole correction) then relaxed it for up to 12 steps, towards 0.12 eV/Å. Atoms tagged 0 stayed where the potentials put them, and those tagged 2 moved as one body. The undoped stacks' and crystalline oxides' values were calculated beforehand in the DFT code, with the same PAW files. A threshold shift is the vacuum step of a blank, which is the same stack with a layer of HfO₂, less this stack's. In trials with Tc alone, no chain of bonds joined the silica to the hafnia in 8 of 11 cells. The shift of such a cell is that of two separate faces with the oxide between them, and not of a bonded gate stack.", "check_against_measurements": "This method missed its check: for six elements, differences between mean shifts were 0.32 V off, where 0.25 was allowed and predicting no change gives 0.44. That supports a large change's direction, and not its size. The other quantities are unchecked. No measured shift was compared for Tc.", "limits": "There is no silicon channel, gate metal or fixed charge, and the layer was put at the interface by hand. The potentials have no explicit long-range electrostatics. PET-MAD's energies favour large dipoles more than r²SCAN's do, so it probably exaggerates differences between layers. The slab's free faces can set its gap. The melt's height is fixed by an assumed volume for each oxide, which the added thickness mostly repeats.", "note": "This is one small glass. Its step scatters from glass to glass by 0.6 to 1.2 V, depending on the layer, so only the mean of many is a prediction. A state's shares are as the DFT code divides it among the atoms, and another division would give other shares.", "zero_of_the_shifts": "The blank only adds HfO₂ to HfO₂, which should shift nothing, yet its vacuum step lies 0.26 ± 0.05 V from that of the stack with no layer, for an unknown cause. So the zero of these shifts is unsure by about that much, and those from the blank were mostly more negative than the measured ones.", "r2SCAN": {"vacuum_step_hafnia_less_silica_eV": -1.873, "slab_gap_eV": 1.394, "highest_filled_state_shares": {"O": 0.95, "Si": 0.0, "Hf": 0.05, "Tc": 0.0}, "lowest_empty_state_shares": {"O": 0.47, "Si": 0.0, "Hf": 0.04, "Tc": 0.49}, "threshold_shift_V": 0.484, "largest_force_left_eV_per_angstrom": 0.339, "dopants": {"Tc": {"effective_coordination_number": 3.91, "oxygen_bond_angstrom": 1.719, "share_of_its_oxygens_on_Si": 0.0, "share_of_its_oxygens_on_Hf": 0.38}}, "Si_O_Si_bridges": 48, "oxygens_on_one_Si": 0, "O_O_bonds": 0}, "structure_from_the_learned_potentials": {"cell_angstrom": [10.5, 10.5, 32.0], "elements": "O O O Si O O Si Si O O O O O O Si O O Si Si O O O Si O O Si Si Si Si O O O Si Si O O O O O O O O O Si O Si O O O O O O Si Si Si O Si O Si O Si O O Si O Si Si O O O O O O O Hf O O O Hf O O O Hf O O O O Hf Hf Hf O Hf Hf Hf O Hf Hf O Hf O Hf Hf O O O Hf Hf O O O O O Hf O O O Hf O O O Hf Hf O Hf O Hf Hf O O O O O O O O O Hf O O O O O O O Tc O O O O O O O O O Tc Tc O O O O O O O Tc O O Tc O O O O O O Tc O Tc O Tc O O", "tags": "001010111011001110000110000011110101011110001100110011000111111100001100212122211211121222112121112111212212211112122212222121111112221122221212111111111111111111111111111111111111", "positions_angstrom": [[1.993, 1.491, 8.667], [4.124, 2.274, 7.27], [2.038, 8.916, 12.167], [9.264, 4.665, 5.746], [8.757, 9.219, 10.042], [5.684, 2.677, 5.239], [4.674, 10.092, 9.292], [3.769, 3.95, 10.983], [8.93, 3.475, 9.454], [8.797, 4.752, 7.3], [7.278, 8.195, 11.975], [0.951, 5.722, 9.458], [2.145, 7.383, 7.73], [10.11, 0.345, 8.422], [6.459, 5.249, 10.383], [9.938, 8.685, 12.27], [3.522, 3.628, 9.428], [0.971, 0.713, 7.66], [4.201, 2.12, 5.664], [4.209, 0.537, 5.302], [8.827, 8.846, 5.755], [3.745, 2.585, 11.835], [8.639, 10.459, 9.011], [0.707, 1.694, 6.377], [6.186, 9.282, 5.735], [2.077, 8.446, 6.497], [9.853, 7.606, 6.065], [4.667, 9.713, 6.123], [4.695, 1.345, 11.486], [4.591, 7.977, 11.831], [8.587, 2.65, 11.944], [6.592, 4.551, 8.928], [0.854, 7.152, 8.695], [8.979, 3.894, 11.017], [7.365, 2.613, 7.369], [5.21, 4.641, 11.191], [4.688, 10.034, 7.711], [3.382, 9.362, 9.962], [0.824, 6.597, 11.989], [0.782, 8.224, 9.928], [4.156, 0.013, 12.203], [10.065, 7.369, 7.692], [2.804, 2.816, 5.091], [7.881, 3.848, 8.287], [4.696, 1.111, 9.86], [7.72, 1.383, 11.499], [1.689, 9.894, 7.102], [1.978, 3.761, 7.368], [7.861, 5.072, 11.197], [6.169, 6.787, 10.071], [3.549, 8.567, 5.822], [7.71, 10.076, 7.759], [3.507, 9.166, 11.591], [1.097, 5.336, 11.044], [2.926, 2.761, 8.237], [8.186, 3.61, 5.072], [1.425, 3.113, 5.983], [5.945, 9.347, 9.993], [8.541, 9.15, 11.654], [7.911, 1.111, 9.897], [5.99, 8.071, 11.006], [10.486, 4.244, 11.408], [6.201, 1.682, 11.911], [0.764, 8.133, 11.559], [9.304, 6.249, 5.329], [7.235, 2.443, 5.747], [7.643, 9.903, 6.148], [7.726, 0.898, 5.456], [4.873, 5.072, 19.53], [2.57, 4.877, 11.468], [0.268, 4.088, 5.412], [0.856, 7.983, 5.514], [8.291, 4.761, 26.875], [0.692, 9.583, 14.791], [1.747, 3.008, 26.499], [9.476, 2.998, 21.446], [8.289, 1.262, 26.871], [0.275, 10.009, 25.114], [9.662, 8.258, 25.4], [1.387, 10.082, 21.221], [6.891, 8.149, 22.982], [0.273, 3.01, 25.112], [7.709, 5.098, 19.625], [6.783, 1.47, 22.669], [8.806, 2.45, 17.144], [2.998, 10.016, 24.916], [9.599, 4.196, 19.11], [1.748, 10.009, 26.501], [1.748, 6.508, 26.495], [6.998, 6.508, 26.503], [5.663, 1.519, 19.974], [8.027, 3.162, 22.777], [4.414, 8.261, 25.397], [5.29, 4.792, 21.674], [3.042, 8.261, 26.867], [2.731, 10.039, 22.82], [8.047, 6.419, 22.746], [4.126, 10.063, 21.275], [6.994, 3.008, 26.5], [0.588, 6.031, 17.695], [2.78, 2.946, 22.793], [0.238, 8.442, 21.443], [0.599, 1.26, 26.927], [2.818, 0.351, 16.686], [3.042, 4.758, 26.865], [9.661, 1.259, 25.4], [2.592, 6.517, 22.849], [5.85, 8.263, 26.928], [5.524, 3.008, 25.109], [1.609, 8.337, 23.041], [4.229, 2.793, 18.089], [9.342, 10.04, 21.323], [8.031, 9.974, 22.792], [3.0, 6.51, 24.911], [9.085, 5.91, 20.976], [5.526, 6.511, 25.113], [4.409, 1.258, 25.4], [0.601, 4.762, 26.925], [7.001, 3.78, 20.944], [8.249, 10.009, 24.916], [6.997, 10.009, 26.499], [9.66, 4.759, 25.4], [8.292, 8.259, 26.873], [0.146, 1.261, 21.618], [0.601, 8.256, 26.926], [0.32, 4.641, 21.348], [5.385, 8.171, 21.611], [1.703, 8.427, 16.936], [9.415, 4.806, 23.251], [4.173, 1.161, 23.215], [4.057, 4.759, 23.314], [8.248, 6.509, 24.917], [0.276, 6.508, 25.106], [5.849, 4.759, 26.924], [6.5, 9.961, 21.428], [6.785, 4.823, 23.171], [4.413, 4.759, 25.395], [5.848, 1.258, 26.926], [2.995, 3.005, 24.912], [3.04, 1.261, 26.875], [9.396, 8.165, 23.088], [8.246, 3.013, 24.915], [1.087, 6.577, 21.388], [5.528, 10.01, 25.107], [9.706, 10.499, 15.375], [6.62, 6.441, 21.098], [3.031, 7.163, 18.992], [4.152, 8.353, 23.261], [3.261, 5.178, 17.222], [6.288, 1.175, 17.284], [6.015, 8.543, 16.715], [0.064, 8.255, 19.356], [6.878, 3.914, 18.138], [7.47, 6.728, 18.368], [10.065, 2.694, 18.219], [5.35, 1.013, 21.501], [0.98, 2.93, 17.362], [5.494, 3.261, 15.722], [4.386, 2.942, 21.54], [5.468, 8.38, 19.452], [8.253, 0.098, 12.288], [3.611, 9.08, 14.714], [9.514, 7.997, 16.708], [6.704, 8.329, 18.221], [9.3, 1.227, 23.273], [10.249, 1.46, 19.435], [0.363, 7.702, 17.688], [9.997, 0.217, 17.035], [9.743, 1.501, 14.638], [1.611, 4.686, 22.93], [1.963, 4.726, 19.714], [4.053, 6.535, 21.485], [7.812, 9.542, 18.53], [5.731, 2.768, 17.313], [2.528, 1.009, 14.124], [2.456, 10.209, 15.177], [1.588, 1.234, 23.147], [3.274, 5.502, 18.863], [8.233, 9.766, 15.065], [1.445, 2.831, 21.234]]}, "structure_after_r2SCAN": {"cell_angstrom": [10.5, 10.5, 32.0], "elements": "O O O Si O O Si Si O O O O O O Si O O Si Si O O O Si O O Si Si Si Si O O O Si Si O O O O O O O O O Si O Si O O O O O O Si Si Si O Si O Si O Si O O Si O Si Si O O O O O O O Hf O O O Hf O O O Hf O O O O Hf Hf Hf O Hf Hf Hf O Hf Hf O Hf O Hf Hf O O O Hf Hf O O O O O Hf O O O Hf O O O Hf Hf O Hf O Hf Hf O O O O O O O O O Hf O O O O O O O Tc O O O O O O O O O Tc Tc O O O O O O O Tc O O Tc O O O O O O Tc O Tc O Tc O O", "tags": "001010111011001110000110000011110101011110001100110011000111111100001100212122211211121222112121112111212212211112122212222121111112221122221212111111111111111111111111111111111111", "positions_angstrom": [[1.993, 1.491, 8.667], [4.124, 2.274, 7.27], [2.094, 8.768, 12.214], [9.264, 4.665, 5.746], [8.797, 9.226, 10.049], [5.684, 2.677, 5.239], [4.687, 10.066, 9.299], [3.771, 3.957, 10.983], [8.919, 3.442, 9.45], [8.797, 4.752, 7.3], [7.353, 8.18, 11.97], [0.925, 5.709, 9.441], [2.145, 7.383, 7.73], [10.11, 0.345, 8.422], [6.47, 5.248, 10.388], [10.003, 8.737, 12.292], [3.529, 3.614, 9.434], [0.971, 0.713, 7.66], [4.201, 2.12, 5.664], [4.209, 0.537, 5.302], [8.827, 8.846, 5.755], [3.732, 2.6, 11.851], [8.641, 10.458, 9.012], [0.707, 1.694, 6.377], [6.186, 9.282, 5.735], [2.077, 8.446, 6.497], [9.853, 7.606, 6.065], [4.667, 9.713, 6.123], [4.646, 1.328, 11.509], [4.681, 8.027, 11.906], [8.531, 2.648, 11.951], [6.599, 4.56, 8.931], [0.854, 7.152, 8.695], [8.974, 3.865, 11.01], [7.365, 2.613, 7.369], [5.223, 4.625, 11.19], [4.688, 10.034, 7.711], [3.42, 9.302, 9.988], [0.717, 6.544, 11.962], [0.809, 8.21, 9.941], [4.029, 0.038, 12.251], [10.065, 7.369, 7.692], [2.804, 2.816, 5.091], [7.881, 3.848, 8.287], [4.658, 1.078, 9.887], [7.691, 1.359, 11.51], [1.689, 9.894, 7.102], [1.978, 3.761, 7.368], [7.883, 5.069, 11.182], [6.173, 6.788, 10.098], [3.549, 8.567, 5.822], [7.71, 10.076, 7.759], [3.528, 9.135, 11.618], [1.072, 5.301, 11.019], [2.926, 2.761, 8.237], [8.186, 3.61, 5.072], [1.425, 3.113, 5.983], [5.976, 9.348, 10.004], [8.597, 9.162, 11.662], [7.892, 1.091, 9.912], [6.046, 8.081, 11.026], [10.502, 4.164, 11.379], [6.165, 1.605, 11.937], [0.781, 8.091, 11.568], [9.304, 6.249, 5.329], [7.235, 2.443, 5.747], [7.643, 9.903, 6.148], [7.726, 0.898, 5.456], [3.693, 4.926, 20.483], [2.571, 4.908, 11.437], [0.268, 4.088, 5.412], [0.856, 7.983, 5.514], [6.918, 4.627, 27.866], [0.562, 10.038, 15.315], [0.374, 2.874, 27.49], [8.28, 2.921, 22.471], [6.916, 1.128, 27.862], [-1.098, 9.875, 26.104], [8.289, 8.124, 26.391], [0.102, 9.954, 22.198], [5.592, 7.946, 24.012], [-1.1, 2.876, 26.103], [6.522, 4.993, 20.598], [5.274, 1.578, 23.582], [8.011, 2.534, 17.871], [1.625, 9.882, 25.907], [8.518, 4.106, 20.16], [0.374, 9.875, 27.492], [0.375, 6.374, 27.486], [5.625, 6.375, 27.494], [4.664, 1.258, 20.902], [6.775, 3.066, 23.757], [3.04, 8.127, 26.388], [4.046, 4.68, 22.648], [1.669, 8.127, 27.858], [1.403, 9.943, 23.811], [6.778, 6.259, 23.75], [2.752, 10.295, 22.118], [5.621, 2.874, 27.49], [-0.656, 6.052, 18.559], [1.423, 2.793, 23.782], [-1.049, 8.315, 22.406], [-0.774, 1.126, 27.918], [2.598, 0.015, 17.372], [1.669, 4.624, 27.856], [8.288, 1.125, 26.391], [1.281, 6.39, 23.81], [4.477, 8.129, 27.918], [4.15, 2.874, 26.1], [0.291, 8.211, 24.032], [3.353, 2.6, 18.973], [8.027, 9.898, 22.309], [6.744, 9.765, 23.803], [1.627, 6.377, 25.902], [7.867, 5.794, 21.991], [4.153, 6.377, 26.104], [3.036, 1.124, 26.39], [-0.772, 4.628, 27.916], [5.779, 3.694, 21.909], [6.876, 9.876, 25.907], [5.624, 9.875, 27.49], [8.286, 4.626, 26.391], [6.919, 8.125, 27.864], [-1.189, 1.135, 22.551], [-0.772, 8.123, 27.917], [-0.86, 4.531, 22.138], [4.163, 8.003, 22.618], [0.351, 8.522, 17.936], [8.041, 4.675, 24.302], [2.752, 1.089, 24.26], [2.741, 4.532, 24.244], [6.875, 6.375, 25.908], [-1.097, 6.375, 26.096], [4.476, 4.625, 27.915], [5.041, 9.894, 22.718], [5.448, 4.7, 24.152], [3.04, 4.625, 26.386], [4.474, 1.125, 27.917], [1.622, 2.871, 25.903], [1.667, 1.127, 27.866], [8.075, 8.04, 24.075], [6.872, 2.879, 25.906], [-0.13, 6.472, 22.316], [4.155, 9.876, 26.098], [9.407, 10.709, 15.818], [5.359, 6.305, 22.098], [1.961, 7.062, 19.845], [2.828, 8.313, 24.166], [2.099, 4.98, 18.155], [5.466, 1.189, 17.946], [4.916, 8.543, 17.772], [-1.22, 8.144, 20.358], [5.937, 3.838, 19.056], [6.286, 6.729, 19.477], [9.023, 2.634, 19.197], [3.989, 1.068, 22.402], [0.09, 2.815, 18.672], [4.516, 3.394, 16.618], [3.078, 2.733, 22.38], [4.303, 8.402, 20.529], [8.268, 0.096, 12.31], [3.198, 8.828, 15.272], [8.152, 8.062, 17.752], [5.559, 8.343, 19.293], [7.86, 1.096, 24.21], [8.901, 1.319, 20.336], [-0.95, 7.715, 18.634], [9.356, 0.329, 17.501], [9.206, 1.74, 15.174], [0.286, 4.546, 23.843], [0.809, 4.66, 20.68], [2.799, 6.385, 22.494], [6.663, 9.546, 19.632], [4.817, 2.731, 18.13], [2.985, 1.041, 14.877], [2.382, 10.223, 15.73], [0.167, 1.12, 24.13], [2.118, 5.392, 19.767], [8.183, 9.7, 15.269], [0.224, 2.651, 22.127]]}, "run_times": ["melt and quench of 2 cells with the learned potential PET-MAD, 64 runs (180 atoms): 2,883 to 8,793 s each on 4 vCPUs (AMD EPYC, Intel Xeon).", "r²SCAN relaxation, 114 runs (180 atoms): 167 to 1,161 s each on 16 vCPUs (AMD EPYC, Intel Xeon).", "HSE06 single point, 4 runs (180 atoms): 916 to 1,909 s each on 16 vCPUs (AMD EPYC, Intel Xeon).", "r²SCAN relaxation (180 atoms): 895 s on 16 vCPUs (AMD EPYC)."]}